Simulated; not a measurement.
{"formula": "Sr3NiInO6", "space_group": "C2/c", "property": "surface energy and band edges", "of": {"face": "(0 1 0)", "termination": "2 Sr, with 2 O at 0.25 Å beneath it as cut"}, "method": {"name": "r²SCAN+U (U = 2.4 eV on Ni) on a slab", "program": "dft", "known_error": "Magnets with a gap are untested, and on ten faces of other crystals ionisation energies were on average 0.8 eV too low in r²SCAN and 0.4 eV off in HSE06, and up to 1.7 and 1.1 too low. No slab in those tests had a U."}, "notes": ["The slab was started in the crystal's magnetic order, and no other was tried at the face.", "The moments are sizes, for each element's outermost atoms, however deep those lie. Each is within a sphere whose radius is about 0.4 of its atom's shortest bond, so a change in that bond at the face changes the value by that alone.", "The cut breaks 25.8 Sr–O (2.57 to 2.67 Å) bonds per nm², for the two new faces together.", "In the slab's middle, the orbitals that have a U started from the crystal's own filling. Near its faces they went on from a thinner slab's, which had started from that too. The free atoms were slightly shaken. The outer ions' other fillings weren't searched, and one may lie lower.", "The slab is bare and stoichiometric. A learned potential (PET-OMat) chose its cut and starting positions, from which r²SCAN+U relaxed it, with its middle held. A reconstruction may have been missed.", "The remaining notes are on the crystal's structure and ground state.", "In our tests on oxides, the gap in r²SCAN with a U missed measured ones by 0.5 eV on average, and was about as often too wide as too narrow.", "r²SCAN+U can choose the wrong magnetic order, or give one to a crystal that really has none.", "With a U, an order of the d orbitals can distort a crystal far more than it really does."], "caution": "The crystal's structure or ground state is in some doubt; see the notes after the results.", "structure": {"cell": {"a": 9.063, "b": 9.616, "c": 6.85, "beta": 92.45}, "sites": [["Sr", "4e", 0, 0.1192, 0.25], ["Sr", "8f", 0.1864, 0.4333, 0.3794], ["Ni", "4c", 0.25, 0.25, 0], ["In", "4e", 0, 0.7446, 0.25], ["O", "8f", 0.0696, 0.3469, 0.0452], ["O", "8f", 0.1258, 0.0929, 0.9135], ["O", "8f", 0.2221, 0.3214, 0.7048]], "relaxed_in": "r²SCAN+U (U = 2.4 eV on Ni)", "starting_structure": "a calculated one from the Materials Project", "slab": {"atoms": 176, "thickness_A": 38.5, "surface_cell": {"a": 6.85, "b": 9.06, "gamma": 92.4}}}, "values": {"surface_energy_J_per_m2": 0.97, "ionisation_energy_eV": 3.15, "electron_affinity_eV": 2.32, "gap_at_face_eV": 0.83, "tensile_surface_stress_averaged_over_directions_N_per_m": 1.0, "outer_atoms_move_out_from_slab_middle_A": {"Sr": -0.21}, "moment_within_spheres_of_topmost_atoms_μB": {"Ni": 1.01}, "their_moment_within_spheres_in_the_crystal_μB": {"Ni": 0.98}}, "ground_state": {"method": "r²SCAN+U", "program": "dft", "energy_above_hull_meV_per_atom": 0, "magnetic_order": "ferromagnetic", "kind_of_order_is_decided_in_this_method": false}, "notes_on_the_results": {"notes": ["A calculation of the band edges in HSE06 failed.", "The remaining notes are on the crystal's structure and ground state.", "The crystal's relaxation began in space group R-3c with 22 atoms in the primitive cell, and didn't keep that symmetry.", "The magnetic order is undecided, since the lowest states are too close to rank with confidence.", "The gap depends on the order: in r²SCAN+U and on the same k-points, another state, with opposed spins and no net moment, has a gap that is 0.09 eV wider."]}, "run_times": {"this_property": ["The learned potential PET-OMat, first guess at the structure, which DFT may not use (88 atoms): 11 s on 4 vCPUs (AMD EPYC).", "The learned potential PET-OMat, screening and relaxations of candidate slabs, 6 runs: from 8 s (at most 96 atoms) to 8.4 min (at most 200 atoms, 5 faces) on 16 vCPUs, summing to 16 min.", "r²SCAN+U relaxation in a fixed cell, 5 runs (spin-polarised): from 8.2 min (88 atoms, 12 k-points, cell with vacuum, 6 steps) to 22 min (176 atoms, 4 k-points, cell with vacuum, 10 steps) on 16 vCPUs, summing to 60 min.", "r²SCAN+U relaxation in a fixed cell, 3 runs (spin-polarised, cell with vacuum, 6 steps): from 11 min (176 atoms, 12 k-points) to 20 min (264 atoms, 6 k-points) on 32 vCPUs (AMD EPYC), summing to 45 min.", "r²SCAN+U single point, 10 runs (spin-polarised): from 1.8 min (88 atoms, 6 k-points, cell with vacuum) to 20 min (176 atoms, 20 k-points, cell with vacuum) on 16 vCPUs (AMD EPYC), summing to 83 min.", "r²SCAN+U single point, 7 runs (264 atoms, spin-polarised, cell with vacuum): from 19 min (8 k-points) to 98 min (24 k-points) on 32 vCPUs, summing to 6.3 h.", "r²SCAN+U single point with band energies, 2 runs (spin-polarised): 15 s (22 atoms, 75 k-points, bands at 1 k-point) and 30 min (176 atoms, 20 k-points, bands at 17 k-points, cell with vacuum) on 16 vCPUs (AMD EPYC).", "r²SCAN+U single point with band energies (22 atoms, 30 k-points, bands at 1 k-point, spin-polarised): 28 s on 4 vCPUs (AMD EPYC).", "r²SCAN+U single point with band energies (264 atoms, 8 k-points, bands at 10 k-points, spin-polarised, cell with vacuum): 25 min on 32 vCPUs (AMD EPYC).", "HSE06 single point with band energies (22 atoms, 30 k-points, bands at 2 k-points, spin-polarised): 64 s on 16 vCPUs (AMD EPYC).", "HSE06 single point, unfinished (88 atoms, 6 k-points, spin-polarised, cell with vacuum): 20 h on 32 vCPUs (AMD EPYC).", "Together these used 930 vCPU-hours.", "These runs were for 6 cuts of its faces together."]}}